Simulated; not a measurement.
{"formula": "SrBiPtO6", "space_group": "P312", "property": "band gap", "method": {"name": "HSE06, without phonons or spin–orbit coupling", "program": "The DFT code, with its own PAW data", "known_error": "In our one test on a magnet of a 4d or 5d metal HSE06's gap was about 2 eV wider than the measured one, and in 44 magnetic insulators of 3d metals it missed by 0.7 eV on average."}, "notes": ["Spin–orbit coupling, which is left out, may narrow or close this gap.", "In our tests on 266 insulators with bismuth, it took 0.45 eV off the gap in the median, and up to 1.7.", "HSE06 with spin–orbit coupling isn't set up here for magnets.", "The remaining notes are on the crystal's structure and ground state.", "Without a U, r²SCAN can turn an insulating oxide or halide with moments into a metal.", "The magnetic orders were compared without spin–orbit coupling, which is strong on Pt, and can change which is lowest.", "r²SCAN can give a metal moments that are too large, or that the real one lacks, and can choose the wrong order."], "caution": "Some of these results are doubtful; see the notes after them.", "values": {"band_gap_eV": 0.55, "gap_type": null, "least_direct_gap_eV": null, "band_gap_with_spin_orbit_eV": null, "sizes_of_the_largest_moments_within_atomic_spheres_μB": {"Pt": 0.39, "O": 0.23}}, "structure": {"cell": {"a": 5.427, "c": 5.317}, "sites": [["Sr", "1a", 0, 0, 0], ["Bi", "1d", "1/3", "2/3", 0.5], ["Pt", "1f", "2/3", "1/3", 0.5], ["O", "6l", 0.3767, 0.0229, 0.7074]], "relaxed_in": "r²SCAN", "starting_structure": "a calculated one from the Alexandria database"}, "ground_state": {"method": "r²SCAN", "program": "dft", "energy_above_hull_meV_per_atom": 53, "band_gap_eV": 0.0, "band_gap_with_spin_orbit_eV": 0.0, "magnetic_order": "ferromagnetic"}, "notes_on_the_results": {"notes": ["By itself the majority spin has a gap of 2.78 eV, and the minority spin one of 0.55.", "The band edges were sought over the whole zone, but the least direct gap wasn't.", "HSE06's state is the lowest that the DFT code found in a search among other orbitals, spin states and valences, in the ground state's cell and magnetic order.", "It lies 6.0 meV per atom below the state that HSE06 reaches without a search, which has no gap.", "Atoms of O whose moments are alike in size in r²SCAN, at about 0.09 μB, have from 0.00 to 0.23 μB in it.", "Its electrons have less symmetry than the structure, which wasn't relaxed in that state.", "A distortion would probably widen the gap.", "The search can miss a lower state, and doesn't try orders of the charges or orbitals that need a larger cell.", "The gap is from a k-mesh of 125 points, and changes by under 1% on one of 343.", "HSE06 can hold up moments and open a false gap in a compound of a 4d or 5d metal that is really a metal, as many ruthenates and molybdates are.", "The structure was relaxed as a metal's, since r²SCAN leaves it no gap.", "The remaining notes are on the crystal's structure and ground state.", "The Pt ions lie on a symmetry axis and, by a rough count from the net moment, may have their d level partly filled. Uniform strains that split it led to no clearly lower state, but no run started from a Jahn–Teller distortion that alternates from ion to ion. So r²SCAN could have missed a gap that needs such a distortion, or an order of the orbitals or charges.", "Spin–orbit coupling takes the ground state's density of states at the Fermi level from 0.43 to 0.57 per eV per atom."]}, "run_times": {"this_property": ["HSE06 single point (9 atoms, 5×5×5 k-mesh, spin-polarised): 30 s on 16 vCPUs (Intel Xeon).", "HSE06 search for a lower state of the electrons (9 atoms, 5×5×5 k-mesh, spin-polarised): 2.9 min on 16 vCPUs (Intel Xeon).", "HSE06 single point with a search for the band edges (9 atoms, 5×5×5 k-mesh, spin-polarised): 32 s on 16 vCPUs (Intel Xeon).", "HSE06 single point with a search for the band edges, on a denser k-mesh (9 atoms, 7×7×7 k-mesh, spin-polarised): 82 s on 16 vCPUs (Intel Xeon).", "Together these used 84 vCPU-minutes."]}}